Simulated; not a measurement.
{"material": "amorphous SiO₂/largely crystalline HfO₂ with an oxide layer of 50% Ba and 50% Bi", "family": "dipole layers between amorphous silica and largely crystalline hafnia", "design": {"dopant": "Ba", "codopant": "Bi", "share": 50}, "added_cations_1e14_per_cm2": {"Ba": 3.63, "Bi": 3.63}, "method": "Learned potentials made this structure. NEP89 quenched the two films, and PET-MAD relaxed them, and then, with every mass set to 25 u, melted the middle of the stack at 5000 K, held it at 3200 K for 4.5 ps, cooled it to 1400 K in 9 ps and then to 100 K, and relaxed it. r²SCAN at 500 eV (PAW, Γ point, dipole correction) then relaxed it for up to 12 steps, towards 0.12 eV/Å. Atoms tagged 0 stayed where the potentials put them, and those tagged 2 moved as one body. The undoped stacks' and crystalline oxides' values were calculated beforehand in the DFT code, with the same PAW files. A threshold shift is the vacuum step of a blank, which is the same stack with a layer of HfO₂, less this stack's.", "check_against_measurements": "This method missed its check: for six elements, differences between mean shifts were 0.32 V off, where 0.25 was allowed and predicting no change gives 0.44. That supports a large change's direction, and not its size. The other quantities are unchecked. No measured shift was compared for Ba. No measured shift was compared for Bi.", "limits": "There is no silicon channel, gate metal or fixed charge, and the layer was put at the interface by hand. The potentials have no explicit long-range electrostatics. PET-MAD's energies favour large dipoles more than r²SCAN's do, so it probably exaggerates differences between layers. The slab's free faces can set its gap. The melt's height is fixed by an assumed volume for each oxide, which the added thickness mostly repeats.", "note": "This is one small glass. Its step scatters from glass to glass by 0.6 to 1.2 V, depending on the layer, so only the mean of many is a prediction. A state's shares are as the DFT code divides it among the atoms, and another division would give other shares.", "zero_of_the_shifts": "The blank only adds HfO₂ to HfO₂, which should shift nothing, yet its vacuum step lies 0.26 ± 0.05 V from that of the stack with no layer, for an unknown cause. So the zero of these shifts is unsure by about that much, and those from the blank were mostly more negative than the measured ones.", "threshold_shift_of_all_cells_V": {"mean": -1.156, "standard_error": 0.077, "cells": 127, "mean_from_the_stack_with_no_layer": -0.893}, "r2SCAN": {"vacuum_step_hafnia_less_silica_eV": 0.193, "slab_gap_eV": 2.563, "highest_filled_state_shares": {"Si": 0.0, "O": 0.93, "Hf": 0.07, "Ba": 0.0, "Bi": 0.0}, "lowest_empty_state_shares": {"Si": 0.03, "O": 0.44, "Hf": 0.0, "Ba": 0.01, "Bi": 0.52}, "threshold_shift_V": -0.814, "largest_force_left_eV_per_angstrom": 0.862, "dopants": {"Ba": {"effective_coordination_number": 5.65, "oxygen_bond_angstrom": 2.7, "share_of_its_oxygens_on_Si": 0.67, "share_of_its_oxygens_on_Hf": 0.48}, "Bi": {"effective_coordination_number": 3.34, "oxygen_bond_angstrom": 2.189, "share_of_its_oxygens_on_Si": 0.69, "share_of_its_oxygens_on_Hf": 0.23}}, "Si_O_Si_bridges": 40, "oxygens_on_one_Si": 16, "O_O_bonds": 0}, "structure_from_the_learned_potentials": {"cell_angstrom": [10.5, 10.5, 30.0], "elements": "Si O O Si Si O O O O Si O O O Si O Si O Si O O O O Si O Si Si Si Si O O Si O O O Si Si Si Si O O O O Si O O O Si O O O O O O O O Si O O O O O O O O O Si O Si O Si O Si O O O Hf O O Hf O Hf Hf Hf O O Hf Hf O Hf O O O Hf O Hf O O O O O Hf Hf O O Hf O Hf O O O O O O Hf Hf O O Hf O O O O O Hf O Hf O O O Hf O Hf O O O Hf Hf O O Hf O O O O O O O O Ba Ba O Bi O Bi Ba O Bi Ba O Bi O O", "tags": "011110101110101011011100011100110011010010000101001111111101111000100001212211212121211222211211112122212211112111122122121122222212211212112121111111111111111111", "positions_angstrom": [[6.169, 8.598, 8.618], [0.533, 0.356, 11.839], [8.464, 4.134, 12.079], [9.685, 10.137, 11.187], [4.988, 8.358, 17.933], [3.147, 6.063, 6.858], [2.417, 4.653, 10.871], [7.966, 6.501, 6.115], [5.602, 8.241, 10.144], [7.854, 4.54, 13.618], [5.323, 9.85, 17.306], [3.481, 0.656, 8.278], [6.225, 4.464, 13.333], [1.668, 5.991, 7.549], [8.468, 5.937, 14.054], [1.436, 3.488, 6.249], [6.549, 7.886, 12.707], [2.11, 1.127, 15.246], [7.749, 8.847, 8.809], [0.617, 0.802, 18.76], [5.139, 0.94, 10.31], [2.017, 7.032, 11.666], [9.06, 3.06, 6.595], [9.16, 4.525, 7.24], [2.323, 1.757, 8.466], [9.833, 4.026, 11.189], [5.072, 4.919, 12.302], [1.563, 5.985, 10.533], [2.502, 4.258, 5.236], [5.231, 5.897, 5.458], [8.794, 7.851, 9.542], [0.257, 3.071, 12.122], [0.892, 1.212, 8.988], [1.892, 6.64, 9.028], [6.444, 7.289, 11.229], [1.18, 1.767, 12.365], [6.396, 6.218, 6.602], [2.793, 6.881, 13.138], [6.425, 4.864, 7.54], [9.197, 1.808, 7.628], [5.575, 6.093, 20.943], [5.918, 7.503, 7.458], [6.14, 3.351, 6.963], [2.119, 2.193, 6.914], [5.834, 2.175, 8.032], [3.138, 2.934, 9.228], [3.899, 4.96, 5.886], [3.852, 5.563, 13.118], [10.445, 3.09, 5.655], [4.702, 3.563, 6.214], [1.869, 6.589, 14.382], [3.754, 8.199, 13.128], [0.021, 5.456, 10.803], [9.634, 3.181, 9.817], [9.029, 4.536, 17.264], [3.217, 3.272, 10.788], [5.64, 5.894, 11.163], [9.077, 0.705, 10.092], [7.493, 2.953, 6.08], [8.078, 3.387, 14.718], [7.952, 7.052, 10.681], [9.94, 8.744, 10.323], [1.63, 1.934, 13.876], [9.209, 6.753, 8.446], [0.376, 6.528, 6.628], [5.028, 0.92, 8.697], [8.558, 10.0, 12.3], [9.854, 1.72, 9.111], [5.696, 10.062, 8.197], [9.309, 6.097, 6.998], [1.32, 4.409, 7.609], [10.492, 1.022, 17.264], [7.379, 10.081, 22.946], [9.063, 1.748, 17.238], [2.125, 2.345, 24.711], [5.629, 3.717, 23.236], [7.438, 3.125, 19.028], [0.053, 5.902, 19.524], [3.881, 6.3, 24.339], [2.147, 8.767, 21.106], [2.129, 3.715, 23.238], [7.541, 3.214, 16.823], [9.128, 8.967, 23.239], [3.917, 0.498, 19.253], [5.632, 5.155, 24.762], [7.43, 2.018, 20.74], [0.451, 7.569, 20.549], [7.378, 7.555, 22.755], [0.381, 6.302, 24.339], [0.376, 7.554, 22.754], [9.129, 7.596, 24.712], [3.542, 1.735, 15.706], [2.197, 9.995, 19.403], [5.631, 10.405, 24.762], [1.945, 4.806, 19.377], [4.331, 2.923, 18.771], [9.023, 8.27, 20.907], [9.147, 3.485, 21.13], [2.126, 7.595, 24.714], [0.81, 8.539, 18.845], [2.128, 8.966, 23.24], [7.381, 6.302, 24.338], [3.874, 7.554, 22.755], [6.254, 1.669, 16.851], [0.379, 1.052, 24.336], [0.379, 10.08, 22.948], [0.314, 1.966, 20.595], [5.549, 8.624, 21.177], [2.062, 0.941, 20.865], [2.105, 6.282, 20.812], [0.375, 2.303, 22.752], [3.732, 8.339, 18.972], [1.011, 1.809, 16.267], [9.162, 4.496, 19.234], [7.093, 7.443, 20.64], [9.129, 10.405, 24.762], [3.872, 2.303, 22.753], [5.742, 4.64, 19.38], [0.381, 4.831, 22.949], [2.13, 10.404, 24.763], [2.328, 3.479, 20.983], [5.626, 2.347, 24.708], [3.937, 5.575, 19.143], [3.91, 7.189, 20.673], [2.132, 5.154, 24.764], [3.879, 1.053, 24.337], [9.126, 2.347, 24.708], [3.879, 4.83, 22.949], [5.627, 7.596, 24.71], [9.129, 3.717, 23.236], [5.096, 0.165, 13.013], [7.38, 1.053, 24.335], [3.878, 10.079, 22.949], [9.058, 0.914, 20.475], [0.408, 3.352, 19.171], [5.628, 8.967, 23.238], [4.012, 1.978, 20.639], [7.374, 2.306, 22.752], [6.141, 4.561, 17.306], [4.436, 1.275, 17.479], [9.13, 5.155, 24.762], [7.624, 5.707, 19.683], [7.38, 4.832, 22.946], [10.2, 10.015, 16.643], [5.836, 0.956, 20.701], [4.616, 7.576, 16.535], [7.154, 8.94, 15.224], [5.614, 3.465, 21.081], [0.327, 4.519, 15.532], [7.877, 10.036, 18.045], [1.986, 10.08, 14.802], [8.39, 8.166, 13.773], [2.585, 10.182, 17.317], [3.907, 9.894, 11.622], [3.979, 5.1, 16.159], [6.356, 7.922, 18.698], [5.058, 9.24, 15.027], [6.895, 1.624, 12.069], [1.886, 4.942, 17.397], [1.388, 8.713, 16.468], [2.546, 1.958, 11.488], [4.642, 3.54, 11.516]]}, "structure_after_r2SCAN": {"cell_angstrom": [10.5, 10.5, 30.0], "elements": "Si O O Si Si O O O O Si O O O Si O Si O Si O O O O Si O Si Si Si Si O O Si O O O Si Si Si Si O O O O Si O O O Si O O O O O O O O Si O O O O O O O O O Si O Si O Si O Si O O O Hf O O Hf O Hf Hf Hf O O Hf Hf O Hf O O O Hf O Hf O O O O O Hf Hf O O Hf O Hf O O O O O O Hf Hf O O Hf O O O O O Hf O Hf O O O Hf O Hf O O O Hf Hf O O Hf O O O O O O O O Ba Ba O Bi O Bi Ba O Bi Ba O Bi O O", "tags": "011110101110101011011100011100110011010010000101001111111101111000100001212211212121211222211211112122212211112111122122121122222212211212112121111111111111111111", "positions_angstrom": [[6.169, 8.598, 8.618], [0.499, 0.414, 11.791], [8.379, 4.147, 11.914], [9.672, 10.139, 11.162], [5.278, 7.899, 17.678], [3.147, 6.063, 6.858], [2.426, 4.654, 10.821], [7.966, 6.501, 6.115], [5.658, 8.204, 10.139], [7.873, 4.36, 13.525], [5.728, 9.418, 17.195], [3.481, 0.656, 8.278], [6.226, 4.444, 13.339], [1.668, 5.991, 7.549], [8.598, 5.662, 14.088], [1.436, 3.488, 6.249], [6.726, 7.77, 12.77], [2.232, 1.003, 14.981], [7.749, 8.847, 8.809], [0.702, 0.145, 18.362], [5.089, 0.992, 10.297], [2.062, 7.033, 11.62], [9.06, 3.06, 6.595], [9.16, 4.525, 7.24], [2.323, 1.757, 8.466], [9.798, 4.054, 11.131], [5.091, 4.872, 12.276], [1.57, 5.981, 10.515], [2.502, 4.258, 5.236], [5.231, 5.897, 5.458], [8.799, 7.862, 9.536], [0.197, 3.134, 12.132], [0.892, 1.212, 8.988], [1.892, 6.64, 9.028], [6.471, 7.293, 11.245], [1.151, 1.835, 12.254], [6.396, 6.218, 6.602], [2.822, 6.768, 13.074], [6.425, 4.864, 7.54], [9.197, 1.808, 7.628], [5.719, 5.457, 20.634], [5.918, 7.503, 7.458], [6.14, 3.351, 6.963], [2.119, 2.193, 6.914], [5.834, 2.175, 8.032], [3.153, 2.991, 9.129], [3.899, 4.96, 5.886], [3.804, 5.413, 13.085], [10.445, 3.09, 5.655], [4.702, 3.563, 6.214], [1.765, 6.54, 14.228], [3.88, 7.991, 13.164], [0.022, 5.48, 10.79], [9.698, 3.202, 9.76], [9.198, 3.82, 16.949], [3.25, 3.286, 10.695], [5.648, 5.905, 11.192], [9.051, 0.717, 10.082], [7.493, 2.953, 6.08], [8.104, 3.019, 14.393], [7.988, 7.05, 10.688], [9.966, 8.765, 10.273], [1.728, 1.974, 13.728], [9.209, 6.753, 8.446], [0.376, 6.528, 6.628], [5.028, 0.92, 8.697], [8.598, 9.904, 12.299], [9.854, 1.72, 9.111], [5.696, 10.062, 8.197], [9.309, 6.097, 6.998], [1.32, 4.409, 7.609], [10.582, 0.456, 16.875], [7.549, 9.455, 22.608], [9.06, 0.961, 16.914], [2.295, 1.72, 24.374], [5.799, 3.091, 22.899], [7.561, 2.451, 18.67], [0.197, 5.276, 19.207], [4.051, 5.675, 24.001], [2.326, 8.18, 20.728], [2.298, 3.09, 22.901], [7.647, 2.549, 16.507], [9.298, 8.341, 22.901], [4.071, -0.038, 18.934], [5.801, 4.529, 24.425], [7.546, 1.356, 20.406], [0.648, 6.961, 20.189], [7.547, 6.929, 22.417], [0.551, 5.676, 24.001], [0.546, 6.928, 22.417], [9.298, 6.971, 24.374], [3.569, 1.642, 15.566], [2.382, 9.436, 19.048], [5.8, 9.78, 24.424], [2.108, 4.2, 19.058], [4.55, 2.362, 18.46], [9.199, 7.638, 20.488], [9.295, 2.815, 20.775], [2.296, 6.97, 24.376], [0.991, 7.946, 18.447], [2.298, 8.34, 22.903], [7.55, 5.676, 24.0], [4.043, 6.928, 22.418], [6.23, 1.183, 16.085], [0.549, 0.427, 23.999], [0.548, 9.454, 22.611], [0.423, 1.326, 20.268], [5.72, 7.983, 20.83], [2.172, 0.323, 20.508], [2.278, 5.69, 20.461], [0.545, 1.678, 22.415], [3.942, 7.818, 18.61], [1.017, 1.422, 15.978], [9.328, 3.843, 18.915], [7.258, 6.76, 20.363], [9.298, 9.779, 24.425], [4.042, 1.678, 22.415], [5.91, 4.032, 19.065], [0.55, 4.205, 22.612], [2.299, 9.778, 24.425], [2.537, 2.88, 20.645], [5.796, 1.721, 24.37], [4.116, 5.006, 18.8], [4.088, 6.608, 20.323], [2.301, 4.528, 24.426], [4.049, 0.427, 23.999], [9.296, 1.721, 24.37], [4.049, 4.204, 22.611], [5.796, 6.97, 24.373], [9.299, 3.092, 22.899], [5.187, 0.089, 13.157], [7.549, 0.427, 23.998], [4.048, 9.454, 22.611], [9.193, 0.244, 20.134], [0.588, 2.717, 18.857], [5.798, 8.342, 22.9], [4.171, 1.391, 20.334], [7.544, 1.68, 22.414], [6.337, 3.986, 17.014], [4.585, 0.797, 17.143], [9.3, 4.53, 24.425], [7.798, 5.05, 19.379], [7.55, 4.207, 22.609], [10.524, 9.476, 16.112], [5.955, 0.317, 20.494], [4.952, 7.235, 16.201], [7.809, 8.447, 15.264], [5.802, 2.837, 20.749], [0.424, 4.246, 15.252], [8.629, 8.978, 18.072], [2.246, 10.03, 14.282], [8.777, 7.841, 13.575], [2.89, 9.862, 16.883], [3.574, 9.918, 12.18], [4.216, 4.658, 15.94], [6.582, 7.287, 18.424], [5.778, 8.932, 14.958], [6.841, 1.489, 12.066], [2.052, 4.402, 17.093], [1.797, 8.326, 16.009], [2.47, 2.015, 11.332], [4.665, 3.524, 11.448]]}, "run_times": ["melt and quench of 2 cells with the learned potential PET-MAD, 64 runs (162 atoms): 2,281 to 5,493 s each on 4 vCPUs (AMD EPYC, Intel Xeon).", "r²SCAN relaxation, 128 runs (162 atoms): 98 to 1,058 s each on 16 vCPUs (AMD EPYC, Intel Xeon).", "HSE06 single point, 4 runs (162 atoms): 398 to 1,083 s each on 16 vCPUs (AMD EPYC, Intel Xeon)."]}